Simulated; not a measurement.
{"formula": "LuPO4", "space_group": "I4_1/amd", "property": "electronic permittivity and Born charges", "method": {"name": "HSE06 perturbation theory, with the ions held, on the structure from r²SCAN", "program": "dft", "known_error": "In our tests of HSE06 on 19 crystals without moments, the electronic permittivity was typically 2% from the measured one, and at worst 35% too low."}, "notes": ["The indices and the reflectance, at normal incidence, hold well below the gap and above the vibrations, and the polarisability is by Clausius and Mossotti's relation. A single permittivity is a mean over directions, and the single index and the reflectance follow from the mean electronic permittivity. The principal indices are listed lowest first, and the birefringence is their spread.", "Tensors have x along a and y in the plane of a and b, and a Born tensor is that of the atom at its site's listed position, with a row for each direction of the field.", "The structure's stability wasn't tested in HSE06.", "The remaining notes are on the crystal's structure and ground state.", "The gap in r²SCAN is typically 20 to 30% too narrow, by our tests."], "structure": {"origin_choice": 2, "cell": {"a": 6.796, "c": 5.955}, "sites": [["Lu", "4a", 0, 0.75, 0.125], ["P", "4b", 0, 0.25, 0.375], ["O", "16h", 0, 0.0733, 0.213]], "relaxed_in": "r²SCAN", "starting_structure": "a measured one from the Crystallography Open Database"}, "values": {"electronic_permittivity": 3.06, "refractive_index": 1.75, "principal_refractive_indices": [1.72, 1.72, 1.81], "birefringence": 0.09, "reflectance_below_the_gap": 0.074, "electronic_polarisability_Å3_per_formula_unit": 6.69, "electronic_permittivity_tensor": [[2.96, 0, 0], [0, 2.96, 0], [0, 0, 3.27]], "born_charges_e": [{"site": "Lu", "mean": 3.87, "tensor": [[3.76, 0, 0], [0, 3.76, 0], [0, 0, 4.09]]}, {"site": "P", "mean": 3.73, "tensor": [[3.41, 0, 0], [0, 3.41, 0], [0, 0, 4.38]]}, {"site": "O", "mean": -1.9, "tensor": [[-1.05, 0, 0], [0, -2.53, -0.53], [0, -0.47, -2.12]]}]}, "measured": ["Measured: refractive index 1.855 (at 589 nm, along c)."], "ground_state": {"method": "r²SCAN", "program": "dft", "energy_above_hull_meV_per_atom": 0, "magnetic_order": "none"}, "run_times": {"this_property": ["HSE06 single point (12 atoms, 3×3×3 k-mesh): 10 s on 16 vCPUs (AMD EPYC).", "HSE06 DFPT permittivity and Born charges with their ground state (12 atoms, 3×3×3 k-mesh, further k-points of its own for the field's response): 31 s on 16 vCPUs (Intel Xeon).", "Together these used 11 vCPU-minutes."]}}